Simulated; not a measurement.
{"formula": "BaGe4O9", "space_group": "P321", "property": "surface energy and band edges", "of": {"face": "(1 1 -2 1)", "terminations": ["O, with GeO at 0.34 Å beneath it as cut", "O, with O at 0.21 Å, O at 0.36 Å and O at 0.45 Å beneath it as cut"]}, "method": {"name": "r²SCAN on a slab", "program": "dft"}, "notes": ["The cut parts a slightly buckled plane of atoms, and a face that ends in the whole plane can have very different values.", "The cut breaks 5.9 Ba–O (2.73 to 3.22 Å) and 5.9 Ge–O (1.74 to 1.90 Å) bonds per nm², for the two new faces together.", "The slab's two sides differ, so its energy and stress are their means, and any pair of numbers is in the order of the terminations.", "The slab is bare and stoichiometric. A learned potential (PET-OMat) chose its cut.", "The remaining notes are on the crystal's structure and ground state.", "The gap in r²SCAN is typically 20 to 30% too narrow, by our tests."], "caution": "Some of these results are doubtful; see the notes after them.", "structure": {"cell": {"a": 11.65, "c": 4.755}, "sites": [["Ba", "3e", 0.332, 0, 0], ["Ge", "1a", 0, 0, 0], ["Ge", "2d", "1/3", "2/3", 0.101], ["Ge", "3f", 0.821, 0, 0.5], ["Ge", "6g", 0.1498, 0.6625, 0.5916], ["O", "3f", 0.5179, 0, 0.5], ["O", "6g", 0.0636, 0.1518, 0.2352], ["O", "6g", 0.1115, 0.7868, 0.6916], ["O", "6g", 0.182, 0.5884, 0.8752], ["O", "6g", 0.2502, 0.5137, 0.3256]], "relaxed_in": "r²SCAN", "starting_structure": "a calculated one from the Materials Project", "slab": {"atoms": 210, "thickness_A": 18.4, "surface_cell": {"a": 12.58, "b": 12.58, "gamma": 106.6}}}, "values": {"mean_surface_energy_J_per_m2": null, "ionisation_energy_eV": null, "electron_affinity_eV": null}, "ground_state": {"method": "r²SCAN", "program": "dft", "energy_above_hull_meV_per_atom": 0, "magnetic_order": "none"}, "notes_on_the_results": {"notes": ["As cut, the slab has an electric field inside, from a polar cut or from charge that passes between its sides, and it wasn't relaxed. Another termination of this face needn't have one. Such a field tilts a slab's levels, and makes its energy depend on its thickness. So its figures are unreliable, and none is given as a value."], "on_the_method": {"known_error": "None applies, since it gives no value."}}, "run_times": {"this_property": ["The learned potential PET-OMat, first guess at the structure, which DFT may not use (42 atoms): 12 s on 4 vCPUs (AMD EPYC).", "The learned potential PET-OMat, screening and relaxations of candidate slabs, 6 runs: from 2.6 min (at most 128 atoms, 1 face) to 8.7 min (at most 128 atoms, 9 faces) on 16 vCPUs, summing to 27 min.", "r²SCAN single point, 21 runs: from 59 s (84 atoms, 6 k-points, cell with vacuum) to 73 min (126 atoms, 25 k-points, cell with vacuum) on 16 vCPUs, summing to 5.2 h.", "r²SCAN single point, 5 runs (42 atoms): from 43 s (25 k-points) to 73 s (30 k-points) on 4 vCPUs (AMD EPYC), summing to 5.0 min.", "r²SCAN single point, 9 runs (cell with vacuum): from 13 min (126 atoms, 36 k-points) to 2.4 h (210 atoms, 25 k-points) on 32 vCPUs (AMD EPYC), summing to 11 h.", "r²SCAN relaxation in a fixed cell, 7 runs (cell with vacuum): from 5.7 min (84 atoms, 8 k-points, 6 steps) to 68 min (126 atoms, 12 k-points, 5 steps) on 16 vCPUs (AMD EPYC), summing to 4.5 h.", "r²SCAN relaxation in a fixed cell, 2 runs (cell with vacuum): 58 min (126 atoms, 4 k-points, 27 steps) and 4.0 h (210 atoms, 12 k-points, 10 steps) on 32 vCPUs (AMD EPYC).", "r²SCAN single point with band energies, 2 runs (126 atoms, 10 k-points, bands at 22 k-points, cell with vacuum): 25 to 37 min each on 16 vCPUs (Intel Xeon).", "r²SCAN single point with band energies, 2 runs (42 atoms, bands at 1 k-point): 49 s (16 k-points) and 69 s (20 k-points) on 4 vCPUs (Intel Xeon).", "r²SCAN single point with band energies (210 atoms, 25 k-points, bands at 14 k-points, cell with vacuum): 2.8 h on 32 vCPUs (AMD EPYC).", "HSE06 single point with band energies (42 atoms, 16 k-points, bands at 1 k-point): 2.8 min on 16 vCPUs (Intel Xeon).", "HSE06 single point, 2 runs (84 atoms, 6 k-points, cell with vacuum): 80 min to 2.0 h each on 16 vCPUs.", "HSE06 single point (126 atoms, 4 k-points, cell with vacuum): 7.5 h on 32 vCPUs (Intel Xeon).", "Together these used 1061 vCPU-hours.", "These runs were for 8 cuts of its faces together."]}}